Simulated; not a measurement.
{"formula": "SrPt3Si2", "space_group": "P6_3/mmc", "property": "Bader charges", "method": {"name": "r²SCAN, with Bader's analysis of the density", "program": "our DFT code", "known_error": "In our tests on over 100 crystals, our DFT code's and VASP's mean charges of an element differed by 0.01 e in the median, and by about 0.3 e at most, in perchlorates, where our DFT code's match a calculation with all the electrons."}, "notes": ["Sites are numbered by element in the order of the structure's list, and are given only where an element's atoms differ by 0.05 e or more.", "A Bader charge is not an oxidation state: in a salt it's usually smaller, and in an alloy it also counts how the atoms share the space.", "Our own script averages the atoms' charges, and gives any maximum of the density on a bond between two like atoms of a non-metal or metalloid to those atoms.", "Electrons between the atoms, as in an electride, count as an atom's unless the density has a maximum there.", "The values leave out spin–orbit coupling."], "caution": "The crystal's structure or ground state is in some doubt; see the notes after the results.", "structure": {"cell": {"a": 4.19, "c": 14.657}, "sites": [["Sr", "2b", 0, 0, 0.25], ["Pt", "2a", 0, 0, 0], ["Pt", "4f", "1/3", "2/3", 0.0929], ["Si", "4f", "1/3", "2/3", 0.5862]], "relaxed_in": "r²SCAN", "starting_structure": "a calculated one from the Alexandria database"}, "values": {"mean_charges_e": {"Sr": 1.45, "Pt": -1.15, "Si": 1.0}, "charges_of_unlike_sites_e": {"Pt1": -0.47, "Pt2": -1.49}, "mean_basin_volumes_Å3": {"Sr": 18.8, "Pt": 22.2, "Si": 13.0}}, "ground_state": {"method": "r²SCAN", "program": "our DFT code", "energy_above_hull_meV_per_atom": 77, "magnetic_order": "none"}, "notes_on_the_results": {"notes": ["The remaining notes are on the crystal's structure and ground state.", "Another structure of this formula, one from Alexandria in space group P6/mmm, lies 10 meV per atom below the crystal."]}, "run_times": {"this_property": ["Our DFT code, r²SCAN single point with Bader charges (12 atoms, 576 k-points): 49 s on 4 vCPUs (Intel Xeon)."]}}